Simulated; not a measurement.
{"formula": "Cd4Te3Se", "space_group": "Pmm2", "property": "dielectric response", "method": {"name": "r²SCAN perturbation theory for the field, and r²SCAN+rVV10 finite displacements for the vibrations, at 0 K", "program": "dft", "known_error": "In our tests against measurements, in r²SCAN, electronic permittivities of main-group and closed-shell compounds were typically 4% too high (65 crystals), and static ones under 20 were 4% off (85, mostly measured at room temperature)."}, "notes": ["In our tests on crystals that have gaps under 1.5 eV and no Pb or Bi, the electronic permittivity was up to 40% off.", "The indices and the reflectance, at normal incidence, hold well below the gap and above the vibrations, and the polarisability is by Clausius and Mossotti's relation. A single permittivity is a mean over directions, and the single index and the reflectance follow from the mean electronic permittivity. The principal indices are listed lowest first, and the birefringence is their spread.", "Tensors have x along a and y in the plane of a and b, and a Born tensor is that of the atom at its site's listed position, with a row for each direction of the field. An element's sites are numbered in the structure's order.", "The listed frequencies are harmonic, at Γ and transverse, with each degenerate set given once. Stability away from Γ wasn't calculated.", "The static permittivity is for a cell that keeps its shape, so it leaves out any part from a piezoelectric strain.", "The values leave out spin–orbit coupling.", "The remaining notes are on the crystal's structure and ground state.", "Without spin–orbit coupling, a narrow gap in r²SCAN+rVV10 of a compound of Sb, Te, Hg or Tl can be too wide as well as too narrow.", "With spin–orbit coupling a gap in r²SCAN+rVV10 is usually too narrow, so it needn't be nearer the real one than the gap without."], "caution": "The crystal's structure or ground state is in some doubt; see the notes after the results.", "structure": {"cell": {"a": 4.538, "b": 9.083, "c": 6.397}, "sites": [["Cd", "1a", 0, 0, 0], ["Cd", "1b", 0, 0.5, 0.0345], ["Cd", "2h", 0.5, 0.2619, 0.4997], ["Te", "1c", 0.5, 0, 0.2599], ["Te", "2g", 0, 0.258, 0.7591], ["Se", "1d", 0.5, 0.5, 0.2576]], "relaxed_in": "r²SCAN+rVV10", "starting_structure": "a calculated one from the Materials Project"}, "values": {"static_permittivity": 10.5, "electronic_permittivity": 7.32, "ionic_permittivity": 3.14, "refractive_index": 2.71, "principal_refractive_indices": [2.704, 2.704, 2.71], "birefringence": 0.006, "reflectance_below_the_gap": 0.212, "electronic_polarisability_Å3_per_formula_unit": 42.7, "static_permittivity_tensor": [[10.5, 0, 0], [0, 10.5, 0], [0, 0, 10.4]], "electronic_permittivity_tensor": [[7.31, 0, 0], [0, 7.34, 0], [0, 0, 7.31]], "born_charges_e": [{"site": "Cd1", "mean": 2.17, "tensor": [[2.18, 0, 0], [0, 2.15, 0], [0, 0, 2.16]]}, {"site": "Cd2", "mean": 2.3, "tensor": [[2.35, 0, 0], [0, 2.29, 0], [0, 0, 2.27]]}, {"site": "Cd3", "mean": 2.23, "tensor": [[2.21, 0, 0], [0, 2.27, -0.04], [0, 0.03, 2.23]]}, {"site": "Te1", "mean": -2.15, "tensor": [[-2.18, 0, 0], [0, -2.2, 0], [0, 0, -2.06]]}, {"site": "Te2", "mean": -2.14, "tensor": [[-2.11, 0, 0], [0, -2.11, -0.08], [0, 0.01, -2.21]]}, {"site": "Se", "mean": -2.5, "tensor": [[-2.55, 0, 0], [0, -2.56, 0], [0, 0, -2.4]]}], "infrared_active_frequencies_cm-1": [31, 34, 36, 48, 51, 96, 97, 130, 136, 142, 143, 143, 144, 148, 153, 155, 166, 169, 178], "permittivity_that_each_adds": [0.0, 0.0, 0.0, 0.0, 0.01, 0.0, 0.01, 0.0, 0.0, 0.79, 0.78, 0.81, 0.06, 0.09, 0.02, 0.07, 0.18, 0.17, 0.14], "other_optical_frequencies_cm-1": [32, 146], "highest_polar_longitudinal_frequency_cm-1": 188}, "ground_state": {"method": "r²SCAN+rVV10", "program": "dft", "energy_above_hull_meV_per_atom": 8, "magnetic_order": "none"}, "notes_on_the_results": {"notes": ["Of the 3.14 that the ions add to the mean permittivity, 0.81 comes from the vibration at 143 cm⁻¹ (kinetic energy 49% Te and 48% Cd), 0.79 from that at 142 cm⁻¹ (50% Cd and 50% Te) and 0.78 from that at 143 cm⁻¹ (52% Cd and 48% Te). The polar vibrations' mean frequency, weighted by what each adds and taken over inverse squares, is 147 cm⁻¹.", "The lowest optical vibration's kinetic energy is 58% Cd and 41% Te, and the highest one's 68% Se and 28% Cd.", "The remaining notes are on the crystal's structure and ground state.", "Learned potentials relaxed some other structures of this formula and put them higher, and DFT didn't calculate them, so one may still be lower."]}, "run_times": {"this_property": ["r²SCAN+rVV10 finite-difference Γ-point phonons with their ground state (8 atoms, 96 k-points): 3.9 min on 16 vCPUs (AMD EPYC).", "r²SCAN DFPT permittivity and Born charges with their ground state (8 atoms, 96 k-points, 1,120-point k-mesh for the field's response in a reduced basis): 3.5 min on 16 vCPUs (AMD EPYC).", "Together these used 2.0 vCPU-hours."]}}